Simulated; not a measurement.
{"film": "amorphous InGaZnO₄ of low density (5.24 g/cm³)", "defect": "one added H", "method": "Plane-wave PAW DFT in VASP 6.6.1, with the potentials In_d, Ga_d_GW, Zn, O and H, at 450 eV, in a periodic amorphous cell of about 72 metal atoms, made self-consistent at the one k-point (¼, ¼, ¼). Each run begins with a rough one in PBEsol, which in a charged cell gives a BRMIX warning, as it starts from neutral atoms. Every run is a single point at a structure that r²SCAN relaxed in our DFT code, in a cell that a learned potential had quenched. A defect's structure is a minimum from a search about one site. It needn't be the lowest there, nor its charge the stable one. The cell has one defect for about 100 O, and a uniform background cancels any charge. Its O are matched to the perfect film's by the least movement, which also names any vacant site, and a distance from the defect is from the nearest of that site and its H. The O K edge is the absorption of X-rays by one O's 1s electron, in the dipole approximation, as the mean of three polarisations. The cell is made self-consistent, without spin, with a whole 1s electron or half of one taken from that O and from the cell, in the meta-GGA r²SCAN or LAK. With that density held, the empty levels are found at four special k-points. A line's energy is its level, plus the cost in total energy of the whole hole in the same functional, plus one constant for each method, which puts crystalline ZnO's highest peak at 537.6 eV, the median of seven published spectra, which span 1.1 eV. Lines are Gaussians, 1 eV wide at half height, and there are no vibrations or excitations of a second electron. Everything is for 528 to 548 eV. The edge is where the cross-section first reaches 0.25 Mb, the mean energy is weighted by it, and a peak is a maximum that stands out by 3% of the highest. An initial-state shift is the depth of r²SCAN's 1s level with no hole, less the mean in the perfect cell. For that, the levels of the half of the atoms that lie furthest from the defect are aligned with the perfect cell's. The O is the hydroxyl's, or at a vacancy the one within 4 Å whose level the vacancy changes most, up or down. It's compared with the O at the same site of the perfect film. A film's spectrum would be the mean over all its O. The initial-state shifts aren't corrected for the charged defect's periodic images or background. In, Ga and Zn count as bonded to O within 2.65, 2.35 and 2.5 Å, and to H within 2.45, 2.2 and 2.25, and H to O within 1.3.", "film's_making": "The film is modelled by 8 cubic, periodic and stoichiometric cells of 168 atoms, with no surface and no hydrogen of their own. A learned potential cooled each from a melt, at 10 K/ps from 1,900 to 700 K, in a swollen box that it then released, which left it less dense, with wider voids. r²SCAN relaxed the cells to zero pressure, though a cube keeps a shear stress of about 1 GPa, and aged them: it put a vacancy (neutral, and +2) or a proton at each O, or a hydride beside each metal atom, relaxed, undid that and relaxed again, and kept any form that was over 0.04 eV lower with no O–O or metal–metal bond. A wider search can still find lower ones. A sputtered or ALD film isn't made so, and its structure may differ.", "known_errors": "At three sites in r²SCAN with a whole hole, a 3×3×3 mesh in place of the four k-points changed the cross-section by 1% on average, and moved the edge and peaks by at most 0.1 eV, though a faint peak can come or go. No larger cell was tried, and no second code has repeated a spectrum.", "lab_check": "Six measured peaks of crystalline β-Ga₂O₃, In₂O₃ and Mg(OH)₂ were compared with our nearest ones. On the scale that we had fixed beforehand, from the highest peaks of ZnO and MgO, r²SCAN's with a whole hole were 1.0 eV off on average, or 30% of the peaks' spacing, which misses our bar of 15%. That matched different peaks of MgO, so after seeing the spectra we set the scale here on ZnO alone. On it the miss is 0.5 eV (15%) with a whole hole in either functional, which is no fresh test. Half a hole does as well on the oxides, but gives no separate first peak in the hydroxide. The heights weren't checked, and we found no measured spectrum of a film like these or of a defect.", "series": "O K edges: added H atoms in amorphous InGaZnO₄ of low density (5.24 g/cm³)", "cell": {"name": "cell 3, site 140, from a later search", "atoms_with_no_defect": "In24 Ga24 Zn24 O96", "side_Å": 13.47, "film's_density_g/cm³": 5.24}, "charge": "+1", "hydrogen_is": "a hydroxyl", "atoms_within_4_Å_of_the_defect_or_described_below,_by_their_numbers_in_this_cell,_xyz_in_Å": "H 168: 0.00 0.00 0.00; O 93: 0.57 -0.29 -0.73; O 132: -1.26 1.45 0.95; Zn 70: 0.70 -2.16 -1.10; In 3: 1.61 1.35 -1.62; O 138: 1.33 0.63 2.45; O 117: -0.67 -2.10 1.83; Zn 57: -0.21 1.66 2.51; Zn 53: -2.76 0.37 1.32; O 101: 2.05 2.52 -0.01; Ga 34: -1.90 -2.78 0.56; O 141: -3.11 -1.43 0.41; O 140: -0.88 -3.38 -0.81; O 109: 0.24 2.07 -3.05; O 111: 2.71 -0.26 -2.55; Zn 51: 1.12 -2.87 2.17; In 23: 2.94 1.67 1.72; In 12: -1.56 3.43 0.50; O 159: 1.57 -3.48 0.27", "about_this_form": ["The film doesn't go back once this defect is undone, so its changes include a lasting rearrangement."], "O": "atom 93", "is": "a hydroxyl's O", "neighbours_(and_how_many_O_each_metal_has)": "Zn at 1.90 Å (4 O), In at 2.14 Å (5 O); H at 0.972 Å", "from_the_defect_Å": 0.97, "in_the_perfect_film": "Zn at 1.86 Å (4 O), Zn at 1.91 Å (4 O), In at 2.11 Å (5 O)", "moved_from_there_Å": 0.54, "initial-state_shift_in_r²SCAN_eV": 0.24, "of_which_the_change_from_the_perfect_film_eV": 0.84, "absorption_in_the_perfect_film": {"cross-section_in_Mb_at_every_0.5_eV_from_528_eV": {"r²SCAN, whole hole": "0.00 0.00 0.00 0.00 0.01 0.04 0.10 0.22 0.39 0.56 0.69 0.83 0.90 0.83 0.78 0.83 0.91 0.96 0.88 0.69 0.60 0.56 0.50 0.46 0.42 0.40 0.41 0.40 0.37 0.35 0.33 0.32 0.33 0.37 0.39 0.38 0.39 0.40 0.42 0.48 0.48", "r²SCAN, half a hole": "0.00 0.00 0.00 0.01 0.04 0.08 0.15 0.26 0.37 0.47 0.62 0.83 0.87 0.81 0.82 0.89 1.01 1.11 1.10 0.99 0.87 0.76 0.67 0.60 0.55 0.53 0.51 0.47 0.45 0.43 0.41 0.39 0.42 0.42 0.41 0.42 0.43 0.44 0.50 0.52 0.49", "LAK, whole hole": "0.00 0.00 0.00 0.00 0.02 0.06 0.12 0.26 0.44 0.60 0.72 0.84 0.85 0.76 0.74 0.81 0.89 0.92 0.80 0.64 0.57 0.54 0.49 0.45 0.42 0.39 0.39 0.37 0.34 0.33 0.31 0.31 0.34 0.38 0.37 0.36 0.38 0.40 0.44 0.48 0.45"}, "peaks_in_eV_(and_Mb)": {"r²SCAN, whole hole": "533.9 (0.90), 536.5 (0.96)", "r²SCAN, half a hole": "533.8 (0.88), 536.7 (1.12)", "LAK, whole hole": "533.7 (0.87), 536.4 (0.92), 547.5 (0.48)"}, "edge_eV": {"r²SCAN, whole hole": 531.61, "r²SCAN, half a hole": 531.48, "LAK, whole hole": 531.47}, "mean_energy_eV": {"r²SCAN, whole hole": 538.51, "r²SCAN, half a hole": 538.69, "LAK, whole hole": 538.45}}, "absorption_with_the_defect": {"cross-section_in_Mb_at_every_0.5_eV_from_528_eV": {"r²SCAN, whole hole": "0.00 0.00 0.00 0.00 0.00 0.00 0.00 0.00 0.01 0.05 0.14 0.33 0.56 0.66 0.73 0.91 1.10 1.21 1.27 1.37 1.25 0.96 0.75 0.62 0.58 0.52 0.46 0.40 0.36 0.36 0.38 0.38 0.39 0.41 0.43 0.42 0.40 0.38 0.35 0.35 0.38", "r²SCAN, half a hole": "0.00 0.00 0.00 0.00 0.00 0.00 0.00 0.01 0.04 0.08 0.15 0.26 0.37 0.44 0.56 0.68 0.71 0.73 0.79 1.01 1.27 1.34 1.29 1.17 1.05 0.87 0.71 0.57 0.52 0.52 0.49 0.46 0.47 0.51 0.51 0.50 0.48 0.43 0.40 0.42 0.43", "LAK, whole hole": "0.00 0.00 0.00 0.00 0.00 0.00 0.00 0.00 0.01 0.05 0.15 0.35 0.60 0.73 0.80 0.99 1.18 1.24 1.23 1.26 1.12 0.88 0.69 0.58 0.55 0.51 0.46 0.40 0.35 0.36 0.37 0.36 0.36 0.38 0.41 0.41 0.40 0.38 0.34 0.34 0.37"}, "peaks_in_eV_(and_Mb)": {"r²SCAN, whole hole": "537.5 (1.38), 545.1 (0.43)", "r²SCAN, half a hole": "538.5 (1.34), 544.8 (0.52)", "LAK, whole hole": "537.5 (1.26), 545.2 (0.41)"}, "edge_eV": {"r²SCAN, whole hole": 533.32, "r²SCAN, half a hole": 533.45, "LAK, whole hole": 533.29}, "mean_energy_eV": {"r²SCAN, whole hole": 539.23, "r²SCAN, half a hole": 539.97, "LAK, whole hole": 539.12}}, "change_from_the_perfect_film_eV": {"edge": {"r²SCAN, whole hole": 1.71, "r²SCAN, half a hole": 1.98, "LAK, whole hole": 1.82}, "mean energy": {"r²SCAN, whole hole": 0.72, "r²SCAN, half a hole": 1.28, "LAK, whole hole": 0.67}}, "run_times": ["r²SCAN ground state, with core levels and field gradients, in VASP, 2 runs (168 to 169 atoms): 595 to 925 s each on 16 vCPUs (Intel Xeon).", "r²SCAN single point with a core hole, and its absorption at that density, in VASP, 2 runs (168 to 169 atoms): 2,403 to 2,768 s each on 16 vCPUs (Intel Xeon).", "r²SCAN single point with half a core hole, and its absorption at that density, in VASP, 2 runs (168 to 169 atoms): 2,386 to 3,106 s each on 16 vCPUs (AMD EPYC, Intel Xeon).", "LAK single point with a core hole, and its absorption at that density, in VASP, 2 runs (168 to 169 atoms): 1,942 to 4,333 s each on 16 vCPUs (AMD EPYC, Intel Xeon).", "LAK ground state, with core levels and field gradients, in VASP, 2 runs (168 to 169 atoms): 799 to 841 s each on 16 vCPUs (AMD EPYC, Intel Xeon)."]}